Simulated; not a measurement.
{"formula": "MgPtAu", "space_group": "Cm", "property": "plasma frequency and Fermi velocity", "method": {"name": "r²SCAN", "program": "The DFT code and BoltzTraP2 26.3.1", "known_error": "In our tests on 28 metals, its plasma frequencies missed the measured ones by 13% in the median and were mostly too high, most of all in the magnets Fe and FeSn, at 1.7 and 2.6 times the measured."}, "notes": ["BoltzTraP2 interpolated the bands from 580 irreducible k-points. The sums over the Fermi surface are at 300 K, without spin–orbit coupling. The plasma frequency is Drude's, unscreened. All electrons are taken to have one mean free path λ, which isn't calculated. Correlations that make electrons heavier are left out."], "structure": {"cell": {"a": 8.814, "b": 4.087, "c": 5.61, "beta": 105.7}, "sites": [["Mg", "2a", 0, 0, 0], ["Mg", "2a", 0.3159, 0, 0.6396], ["Pt", "2a", 0.3279, 0, 0.1327], ["Pt", "2a", 0.6594, 0, 0.818], ["Au", "2a", 0.6582, 0, 0.3149], ["Au", "2a", 0.9872, 0, 0.4971]], "relaxed_in": "r²SCAN", "starting_structure": "a calculated one from the Open Quantum Materials Database"}, "values": {"plasma_frequency_eV": 6.25, "rms_fermi_velocity_1e5_m_per_s": 10.3, "resistivity_times_mean_free_path_1e-16_ohm_m2": 13.4, "lowest_plasma_frequency_eV": 5.07, "highest_plasma_frequency_eV": 7.32, "resistivity_times_mean_free_path_along_best_axis_1e-16_ohm_m2": 9.91, "resistivity_times_mean_free_path_along_worst_axis_1e-16_ohm_m2": 19.1}, "ground_state": {"method": "r²SCAN", "program": "dft", "energy_above_hull_meV_per_atom": 35, "magnetic_order": "none"}, "notes_on_the_results": {"notes": ["The plasma frequency is 7.32 eV at 9° from a, 6.16 along b and 5.07 at 9° from the normal to the ab plane, with a root mean square of 6.25. On their own k-mesh, these sums have 0.23 states per eV and atom at the Fermi level.", "The resistivity times λ is 9.91 × 10⁻¹⁶ Ω m² at 10° from a, 14.0 along b and 19.1 at 10° from the normal to the ab plane, with a harmonic mean of 13.4."]}, "run_times": {"this_property": ["r²SCAN single point with band energies, 3 runs (6 atoms, 480 k-points): from 15 s (bands at 262 k-points) to 20 s (bands at 580 k-points) on 16 vCPUs (AMD EPYC), summing to 51 s.", "BoltzTraP2, band interpolation and Boltzmann transport, 2 runs (6 atoms, 3 bands): 11 s (262 irreducible k-points) and 11 s (580 irreducible k-points) on 4 vCPUs (AMD EPYC).", "Together these used 15 vCPU-minutes."]}}